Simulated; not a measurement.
{"formula": "C4H2Cl2N4O2", "space_group": "C2/c", "property": "band gap", "method": {"name": "HSE06, without phonons or spin–orbit coupling, but for the values that name the coupling", "program": "dft", "known_error": ""}, "notes": ["Coordinates of k are in the reciprocal axes of the conventional cell."], "values": {"band_gap_eV": 3.5, "gap_type": "indirect", "valence_top_at": "zone-boundary point k = (1, 0, 0)", "conduction_bottom_at": "Γ", "least_direct_gap_eV": 3.57, "least_direct_gap_at": "zone-boundary point k = (1, 0, 0)", "band_gap_with_spin_orbit_eV": 3.5}, "structure": {"cell": {"a": 17.511, "b": 6.495, "c": 13.884, "beta": 115.71}, "sites": [["C", "8f", 0.1128, 0.4314, 0.1173], ["C", "8f", 0.1426, 0.3839, 0.6735], ["C", "8f", 0.1639, 0.3381, 0.0718], ["C", "8f", 0.2523, 0.3869, 0.6317], ["H", "8f", 0.0979, 0.0745, 0.0115], ["H", "8f", 0.1874, 0.1211, 0.9858], ["O", "8f", 0.0212, 0.4501, 0.3926], ["O", "8f", 0.022, 0.1569, 0.0758], ["N", "8f", 0.0335, 0.3415, 0.1002], ["N", "8f", 0.148, 0.1618, 0.0195], ["N", "8f", 0.2132, 0.2932, 0.6827], ["N", "8f", 0.2334, 0.4405, 0.0784], ["Cl", "8f", 0.0934, 0.2628, 0.7404], ["Cl", "8f", 0.1593, 0.238, 0.3646]], "relaxed_in": "r²SCAN+rVV10", "starting_structure": "a measured one from the Crystallography Open Database"}, "ground_state": {"method": "r²SCAN+rVV10", "program": "dft", "energy_above_hull_meV_per_atom": 369, "band_gap_eV": 2.67, "magnetic_order": "none"}, "notes_on_the_results": {"notes": ["Spin–orbit coupling doesn't change the gap in r²SCAN on this structure, and so is taken not to change HSE06's.", "The remaining notes are on the crystal's structure and ground state.", "Its volume ends 7% smaller than in the measured structure from which it began. The calculation leaves out thermal and zero-point expansion."]}, "run_times": {"this_property": ["HSE06 single point with band energies (56 atoms, 16 k-points, bands at 4 k-points): 53 s on 32 vCPUs (Intel Xeon).", "r²SCAN single point, 2 runs (56 atoms): 17 s (24 k-points) and 31 s (72 k-points) on 16 vCPUs (Intel Xeon).", "r²SCAN single point with band energies, 3 runs (56 atoms, 24 k-points): from 8 s (bands at 10 k-points) to 28 s (bands at 52 k-points) on 16 vCPUs, summing to 49 s.", "r²SCAN+SOC single point with band energies (56 atoms, 24 k-points, with a search for the band edges over many further k-points): 33 s on 16 vCPUs (AMD EPYC).", "Together these used 63 vCPU-minutes.", "Of these, the runs added for a study of the band edges with spin–orbit coupling (methods run: r²SCAN, r²SCAN+SOC) used 35 vCPU-minutes.", "A calculation may also rest on runs that weren't added for it."]}}